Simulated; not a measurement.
{"formula": "K2CuP4O12", "space_group": "Cc", "property": "magnetic ground state among collinear orders", "method": {"name": "r²SCAN", "program": "dft", "known_error": "On insulators without a U in our tests, it told rightly whether a magnet has a net moment or is an antiferromagnet in 124 of 135, missed measured ordered moments by 0.4 μB on average, and gave an order to 9 of 22 that really have none. Its competing phases and elements may have used one too. Put on one zero, their energies agreed within 0.13 meV per atom in nine of ten, but about one magnetic run in fifty ended in another state."}, "notes": ["The moments are spins alone, and a site's is that within a sphere whose radius is about 0.4 of its atom's shortest bond.", "A label such as O6 counts that element's sites, in the structure's order."], "caution": "Some of these results are doubtful; see the notes after them.", "values": {"magnetic_order": "ferromagnetic", "kind_of_order_is_decided_in_this_method": false, "net_moment_μB_per_formula_unit": 1.0, "magnetisation_T": 0.045, "site_moments_μB": {"Cu": 0.75, "O6": 0.04, "O8": 0.05, "O11": 0.05, "O12": 0.04}, "list_of_orders": [{"order": "parallel spins", "energy_meV_per_magnetic_atom": 0}, {"order": "spins opposed in none of the Cu–Cu pairs at 5.55 Å and half at 6.54 Å", "energy_meV_per_magnetic_atom": 0.0}, {"order": "spins opposed in half of the Cu–Cu pairs at 5.55 Å and half at 6.54 Å", "energy_meV_per_magnetic_atom": 0.1}, {"order": "spins opposed in none of the Cu–Cu pairs at 5.55 Å and all at 6.54 Å", "energy_meV_per_magnetic_atom": 0.1}, {"order": "spins opposed in all of the Cu–Cu pairs at 5.55 Å and all at 6.54 Å", "energy_meV_per_magnetic_atom": 0.1}]}, "structure": {"cell": {"a": 10.908, "b": 12.197, "c": 7.946, "beta": 100.23}, "sites": [["K", "4a", 0, 0.1285, 0], ["K", "4a", 0.1964, 0.361, 0.8059], ["Cu", "4a", 0.3636, 0.159, 0.1501], ["P", "4a", 0.0268, 0.1583, 0.48], ["P", "4a", 0.1834, 0.3144, 0.3223], ["P", "4a", 0.2477, 0.0698, 0.7317], ["P", "4a", 0.4799, 0.074, 0.5944], ["O", "4a", -0.0023, 0.353, 0.9519], ["O", "4a", 0.0777, 0.2238, 0.3306], ["O", "4a", 0.0988, 0.4176, 0.2472], ["O", "4a", 0.1458, 0.0877, 0.5621], ["O", "4a", 0.2158, 0.1354, 0.8745], ["O", "4a", 0.2533, 0.2793, 0.1843], ["O", "4a", 0.2524, 0.3438, 0.4929], ["O", "4a", 0.2621, 0.0521, 0.2489], ["O", "4a", 0.3699, 0.1231, 0.6802], ["O", "4a", 0.4326, 0.419, 0.8911], ["O", "4a", 0.4622, 0.0466, 0.0643], ["O", "4a", 0.4957, 0.2645, 0.1131]], "relaxed_in": "r²SCAN", "starting_structure": "a calculated one from the Materials Project"}, "ground_state": {"method": "r²SCAN", "program": "dft", "energy_above_hull_meV_per_atom": 0}, "notes_on_the_results": {"notes": ["By their coarse meshes of k-points, the list's energies can be several meV off.", "The lowest orders that were compared lie within 1 meV per magnetic atom of each other, so in this method the crystal would order only below about 10 K, if at all, unless other pairs of spins couple more strongly.", "The magnetic order is undecided, since the lowest states are too close to rank with confidence. One of them has opposed spins and no net moment, and the values are for another.", "This is the lowest state found from ten collinear starts. The list's distances and energies, per Cu, are from rougher runs with fewer k-points, on the structure relaxed from parallel spins. The list leaves out further states, from +0.1 up.", "Without a U, the gap in r²SCAN of a compound with moments on an open d shell can be several times too narrow."]}}